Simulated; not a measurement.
{"formula": "Tl3La3ZrS8", "space_group": "R-3m", "property": "orbital make-up of the electronic states", "method": {"name": "r²SCAN+rVV10, with Löwdin's projections of the states", "program": "our DFT code", "known_error": "In our tests on 61 crystals, our DFT code and VASP agreed within 0.05 eV on a centre and 1 point on a share nine times in ten, but another choice of orbitals often changes a share by 10 to 60% of itself, and typically moves a centre by 0.1 eV, or by 0.3 for an early metal's d and 0.7 for a metal's p."}, "notes": ["Our DFT code projects the states on free atoms' orbitals, made orthogonal by Löwdin's method, and our own script averages over energy, so counts and shares are approximate.", "A shell's centre is the mean energy of the middle 80% of its filled states, over all its element's atoms, and its marks are the means around their 10% and 90% points. Its count includes its share of the bonds, so a formally empty shell has one too.", "Energies are from the valence-band top, and states are counted down to −12 eV, or −17 for Tl 6s, Tl 6p, La 5d, Zr 4d and S 3p. A shell may have gaps between its marks, so its centre is a mean and needn't be a level. Weight in a distant band can pull a mark far out, and the centre too.", "The shares of the highest filled and the lowest empty state are means over any states that are degenerate with them. Those within 0.3 eV can differ, since a flatter band nearby can outweigh that state.", "The rest of the states lies in shells that aren't named, such as most elements' outer s, or in no orbital, as between the atoms. Most metals' empty p shells aren't projected on, so their neighbours' counts and shares take in part of that weight.", "The d shell of La is wide enough to take in part of the neighbours' states, so its weight in the filled states can be too high.", "The f shell of La is empty in the free atom, so its count is mixed in from other states, and its weight in the filled states depends much on the projection.", "These states are calculated without spin–orbit coupling, which would split Tl 6p.", "The remaining notes are on the crystal's structure and ground state.", "The gap in r²SCAN+rVV10 is typically 20 to 30% too narrow, by our tests."], "values": {"filled_shells": {"Tl 6s": {"electrons_per_atom": 1.9, "centre_eV": -4.14, "lower_mark_eV": -5.5, "upper_mark_eV": -0.8}, "Tl 6p": {"electrons_per_atom": 0.9, "centre_eV": null, "lower_mark_eV": null, "upper_mark_eV": -1.6}, "La 5d": {"electrons_per_atom": 1.7, "centre_eV": null, "lower_mark_eV": null, "upper_mark_eV": -1.4}, "La 4f": {"electrons_per_atom": 0.2, "centre_eV": -1.6, "lower_mark_eV": -4.7, "upper_mark_eV": -0.7}, "Zr 4d": {"electrons_per_atom": 2.5, "centre_eV": null, "lower_mark_eV": null, "upper_mark_eV": -1.6}, "S 3p": {"electrons_per_atom": 4.7, "centre_eV": -2.18, "lower_mark_eV": -3.7, "upper_mark_eV": -1.0}}, "shares_within_0.3_eV_of_the_valence_band_top_percent": {"S 3p": 68, "Tl 6s": 20, "La 4f": 6, "La 5d": 2, "Tl 6p": 1, "Zr 4d": 1, "the rest": 3}, "shares_within_0.3_eV_of_the_conduction_band_bottom_percent": {"La 5d": 39, "Zr 4d": 38, "S 3p": 10, "Tl 6p": 4, "La 4f": 2, "the rest": 6}, "shares_of_the_highest_filled_state_percent": {"S 3p": 68, "Tl 6s": 22, "La 4f": 8, "the rest": 3}, "shares_of_the_lowest_empty_state_percent": {"La 5d": 41, "Zr 4d": 39, "Tl 6p": 7, "S 3p": 6, "the rest": 6}}, "structure": {"cell": {"a": 8.273, "c": 22.229}, "sites": [["Tl", "9d", 0.5, 0, 0.5], ["La", "9e", 0.5, 0, 0], ["Zr", "3a", 0, 0, 0], ["S", "6c", 0, 0, 0.2633], ["S", "18h", 0.1513, 0.8487, 0.0653]], "relaxed_in": "r²SCAN+rVV10", "starting_structure": "a calculated one from the Alexandria database"}, "ground_state": {"method": "r²SCAN+rVV10", "program": "our DFT code", "energy_above_hull_meV_per_atom": 63, "magnetic_order": "none"}, "notes_on_the_results": {"notes": ["Part of Tl 6p lies far down, among the s bands, which pull its lower mark down to −12.1 eV, and can pull its centre too, which comes out at −4.40 eV, so neither is given as a value.", "Part of La 5d lies far down, among the s bands, which pull its lower mark down to −12.0 eV, and can pull its centre too, which comes out at −3.63 eV, so neither is given as a value.", "Part of Zr 4d lies far down, among the s bands, which pull its lower mark down to −9.7 eV, and can pull its centre too, which comes out at −3.19 eV, so neither is given as a value."]}, "run_times": {"this_property": ["Our DFT code, r²SCAN+rVV10 single point with density of states (15 atoms, 4×4×4 k-mesh, 8×8×8 k-mesh for the density of states): 37 s on 16 vCPUs (Intel Xeon)."]}}